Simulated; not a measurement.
{"reaction": "[BCl2(SMe)]2 → 2 BCl2(SMe)", "what": "Splitting the dimer of dichloro(methanethiolato)borane, in the gas", "ligands": {"SMe": "methanethiolato"}, "about": "Each species is calculated as one uncharged molecule in vacuum, in its lowest form found, whatever its form in a real solid, liquid or vapour. Molecules are chosen to fill series, and some have never been made.", "series": ["Splitting the dimer of MCl2(SMe), in the gas", "Splitting the dimer of B(SMe)Z2, in the gas", "Splitting the dimer of BCl2Z, in the gas"], "method": {"program": "The DFT code, in Gaussian basis sets, with all electrons and scalar relativity (X2C).", "structures": "Shapes, conformers and spins were searched with the learned potential OrbMol-v2. The lowest few of each spin were then relaxed in PBE0-D3(BJ), which also gave the harmonic vibrations. That used x2c-TZVPPall on C and H, and the energies' basis on other atoms.", "energies": "Single points on those structures, each with a search for lower electronic states, in x2c-TZVPPall (quadruple zeta from K on) with added diffuse functions, and with no counterpoise correction. Open shells are unrestricted, and so is a singlet where that lowers it. Each species has the spin that is lowest in ωB97M-V, which is the main method. ωB97M(2) is a double hybrid.", "CCSD(T)": "On restricted Hartree–Fock orbitals, in x2c-TZVPPall, plus MP2's change on going to x2c-QZVPPall with added diffuse functions. Hf to Hg instead have cc-pwCVTZ-PP and cc-pwCVQZ-PP, with core potentials. The valence is correlated, with any shells just under it, and the rest is frozen. It isn't extrapolated to a complete basis.", "thermal_terms": "An ideal gas at 1 bar, of rigid rotors with PBE0-D3(BJ)'s unscaled harmonic vibrations. The entropy of modes under about 100 cm⁻¹ is damped by Grimme's formula. Only one conformer counts, so entropies and free energies of floppy molecules are rough. All the methods share these terms, and the spin–orbit shift.", "charges_and_bond_orders": "Intrinsic charges and spin populations come from the DFT code's own form of intrinsic atomic orbitals, and bond orders are Wiberg–Mayer indices in similar orbitals.", "spin_orbit_coupling": "Only degenerate radicals' first-order lowering is counted, from their PBE0 orbitals, or for a free atom from the DFT code's built-in PBE atom."}, "check_against_measurements": "This reaction counts as unchecked, as the check had too few cases like it. On 20 measured enthalpies of splitting dimers (halides of Li, Na, K, Al, Ga, In, Sn and Fe, and Al2Me6), ωB97M-V is off by a mean of 5 kJ/mol (3.1%), and passes the marks that were set beforehand.", "check_of_the_search": "Of 139 random reactions that were searched again, with 2.5 times the effort and other random starts, 0 of 263 species and 2 of 32 saddles came out over 4 kJ/mol lower. The largest fall in a barrier was 41 kJ/mol (13%). The reaction enthalpies moved by a mean of 0.1 kJ/mol (0.04%). That leaves out 1 whose repeat hadn't ended.", "products_less_reactants": {"enthalpy_at_298_K_kJ_per_mol": {"ωB97M-V": 36.1, "PBE0-D3(BJ)": 50.6, "r²SCAN-D4": 31.5, "ωB97M(2)": 36.0, "CCSD(T)": 35.6}, "agreement": "The 5 values agree on its sign. They span 19 kJ/mol, or 53% of ωB97M-V's.", "its_parts_kJ_per_mol": {"ωB97M-V electronic energy": 39.7, "spin–orbit shift": 0.0, "PBE0-D3(BJ) zero-point energy": -4.4, "heating to 298 K": 0.8}, "PBE0-D3(BJ)_entropy_at_298_K_J_per_mol_K": 208, "ωB97M-V_Gibbs_energy_at_1_bar_kJ_per_mol": {"298 K": -26, "500 K": -68, "700 K": -109}, "D3(BJ)_dispersion's_part_of_PBE0's_value_kJ_per_mol": 31.5}, "ceilings_on_the_rate": {"method": "A rough ceiling, as no path was searched: the equilibrium constant, times the rate at which the two products would rejoin if every collision of hard spheres 5 Å across did so, and at most kT/h. A barrier to rejoining, a change of spin or the need to line up makes the real rate lower, perhaps by powers of ten. It's the forward rate alone, in the high-pressure limit, so a small molecule at a reactor's pressure can be far slower, and a surface far faster. The rates aren't checked against measurements, and an error of 10 kJ/mol changes one 8-fold at 300 °C. The methods share their entropies, whose error can be tenfold too, and isn't in the spread.", "200 °C": "In every method it's at the cap that kT/h sets, 10^13.0 per s, so the energies don't limit it.", "300 °C": "In every method it's at the cap that kT/h sets, 10^13.1 per s, so the energies don't limit it.", "400 °C": "In every method it's at the cap that kT/h sets, 10^13.1 per s, so the energies don't limit it."}, "species": [{"species": "[BCl2(SMe)]2", "name": "dichloro(methanethiolato)borane dimer", "formula": "C2H6B2Cl4S2", "spin": "singlet", "starts_relaxed": {"by the learned potential": 64, "by DFT, until clearly higher": 4}, "in_PBE0-D3(BJ)": {"bonds_to_the_centre": [{"ligand": "Cl", "count": 4, "distances_Å": {"B–Cl": 1.798}, "bond_order": 1.04, "relaxed_force_constant_N_per_m": 273, "ligand's_intrinsic_charge_e": -0.14}, {"ligand": "SMe", "count": 2, "binds": "bridging", "distances_Å": {"B–S": [1.978, 1.979]}, "sum_of_those_bonds'_orders": 1.62, "ligand's_intrinsic_charge_e": 0.37}], "angles_degrees": {"Cl–B–Cl": [115], "Cl–B–S": [109, 112, 113], "S–B–S": [92]}, "distance_between_the_centres_Å": 2.644, "bond_order_between_the_centres": 0.02, "centre's_charge_e": {"intrinsic": -0.07, "Bader": 1.79}, "dipole_moment_D": 1.82, "highest_filled_level_eV": -8.15, "orbital_gap_eV": 7.22, "zero_point_energy_kJ_per_mol": 245.9, "entropy_at_298_K_J_per_mol_K": 485, "strongest_harmonic_infrared_bands_[cm⁻¹,km/mol]": [[651, 83], [718, 424], [830, 31], [854, 284], [1453, 51]], "atoms_Å": "B 0.000 0.000 0.000; Cl -1.792 -0.143 0.055; Cl 0.902 -1.395 0.699; C 2.310 0.035 -1.847; S 0.554 0.439 -1.848; H 2.751 0.514 -2.718; H 2.795 0.387 -0.940; H 2.392 -1.047 -1.920; B 0.532 2.303 -1.184; Cl -1.055 3.048 -1.587; Cl 1.976 3.255 -1.691; C -0.665 2.507 1.621; S 0.658 1.725 0.698; H -0.740 1.995 2.578; H -1.596 2.434 1.066; H -0.383 3.547 1.774"}}, {"species": "BCl2(SMe)", "name": "dichloro(methanethiolato)borane", "formula": "CH3BCl2S", "spin": "singlet", "starts_relaxed": {"by the learned potential": 24, "by DFT, until clearly higher": 3}, "in_PBE0-D3(BJ)": {"bonds_to_the_centre": [{"ligand": "Cl", "count": 2, "distances_Å": {"B–Cl": 1.75}, "bond_order": 1.17, "relaxed_force_constant_N_per_m": 346, "ligand's_intrinsic_charge_e": -0.07}, {"ligand": "SMe", "count": 1, "distances_Å": {"B–S": 1.776}, "bond_order": 1.34, "relaxed_force_constant_N_per_m": 355, "ligand's_intrinsic_charge_e": 0.13}], "angles_degrees": {"Cl–B–Cl": [119], "Cl–B–S": [117, 123]}, "centre's_charge_e": {"intrinsic": 0.02, "Bader": 1.93}, "dipole_moment_D": 2.26, "highest_filled_level_eV": -7.77, "orbital_gap_eV": 6.55, "zero_point_energy_kJ_per_mol": 120.8, "entropy_at_298_K_J_per_mol_K": 346, "strongest_harmonic_infrared_bands_[cm⁻¹,km/mol]": [[941, 235], [982, 213], [1008, 94], [1466, 24], [3078, 9]], "atoms_Å": "B 0.000 0.000 0.000; Cl -1.272 -1.111 -0.461; Cl -0.398 1.672 0.334; C 2.653 0.771 0.595; S 1.649 -0.650 0.103; H 2.329 1.151 1.561; H 2.595 1.558 -0.153; H 3.677 0.411 0.669"}}], "notes_on_the_results": {"remarks": ["The dimer is bridged by 2 SMe."]}, "run_times": ["search over shapes, conformers and spins, with the learned potential OrbMol-v2, 2 runs (8 to 16 atoms): 22 to 148 s each on 4 vCPUs (AMD EPYC).", "PBE0-D3(BJ) relaxations and vibrations, in the DFT code (16 atoms): 400 s on 8 vCPUs (AMD EPYC).", "single points in four functionals, with PBE0's charges and bond orders, in the DFT code (16 atoms): 144 s on 8 vCPUs (AMD EPYC).", "PBE0-D3(BJ) relaxations and vibrations, in the DFT code (8 atoms): 198 s on 4 vCPUs (AMD EPYC).", "single points in four functionals, with PBE0's charges and bond orders, in the DFT code (8 atoms): 55 s on 4 vCPUs (Intel Xeon).", "CCSD(T) in a triple-zeta basis, and MP2 in a quadruple-zeta one, in the DFT code (16 atoms): 327 s on 32 vCPUs (AMD EPYC).", "CCSD(T) in a triple-zeta basis, and MP2 in a quadruple-zeta one, in the DFT code (8 atoms): 27 s on 8 vCPUs (AMD EPYC)."]}